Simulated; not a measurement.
{"material": "amorphous Si₇₆Zr₁₅Al₉ oxide", "nominal_atomic_percent": {"Al": 3.05, "O": 66.16, "Si": 25.72, "Zr": 5.08}, "how_its_cells_were_made": "The learned potential PET-MAD-S 1.6 cooled 6 melts of about 100 atoms (starting temperature 4000 to 4500 K) at 88 to 99 K/ps, with its pressure corrected to DFT's, to 45% of their starting temperature, and then to 300 K in a few ps. VASP, in r²SCAN+rVV10 without spin, then relaxed each glass's atoms and volume at 0 K. Springs kept the hot anions from pairing. So fast a quench leaves more disorder than a real glass has, and the composition may really crystallise or unmix.", "cell": "Number 3 of 6. One cell's values scatter about the glass's.", "atoms_in_the_cell": {"Al": 4, "O": 66, "Si": 25, "Zr": 5}, "structure": {"method": "A learned potential's quench, last relaxed in r²SCAN+rVV10 by our DFT code.", "cubic_cell_side_angstrom": 11.207, "positions_angstrom": {"Al": [[5.32, 0.38, 5.14], [11.16, 7.42, 6.92], [2.71, 6.07, 8.26], [2.63, 7.32, 11.03]], "O": [[3.25, 4.32, 1.41], [9.67, 8.58, 2.94], [6.93, 7.79, 0.71], [5.73, 7.01, 9.62], [8.16, 4.82, 8.06], [7.63, 9.98, 2.17], [11.03, 8.81, 7.92], [10.47, 0.0, 8.92], [1.43, 1.41, 4.34], [5.59, 9.25, 8.26], [6.87, 3.5, 3.61], [3.48, 6.97, 1.29], [6.16, 0.96, 3.78], [6.54, 2.88, 6.16], [9.66, 6.58, 6.69], [9.76, 7.07, 0.83], [3.67, 2.47, 10.98], [3.75, 7.4, 7.79], [10.06, 10.25, 0.17], [5.59, 5.51, 0.61], [4.89, 7.37, 4.74], [9.72, 11.18, 3.57], [3.76, 0.92, 5.47], [3.23, 9.45, 3.8], [5.99, 5.26, 5.42], [8.21, 0.55, 10.31], [1.17, 8.2, 11.19], [8.65, 1.39, 5.62], [3.8, 8.66, 10.19], [3.71, 2.28, 8.46], [0.89, 6.13, 7.9], [2.26, 6.28, 4.23], [8.57, 9.86, 7.71], [5.43, 9.81, 5.13], [4.74, 5.41, 3.11], [6.42, 0.37, 6.58], [10.26, 4.87, 9.63], [3.12, 9.85, 1.16], [10.52, 4.16, 7.14], [1.19, 10.84, 2.48], [1.39, 3.72, 8.8], [5.63, 10.05, 0.4], [8.5, 4.53, 5.44], [7.86, 5.81, 10.49], [9.24, 4.47, 1.79], [2.56, 1.8, 2.02], [11.1, 2.06, 2.37], [7.46, 6.71, 3.66], [3.29, 3.36, 4.59], [5.93, 1.78, 9.76], [3.22, 4.68, 7.22], [1.23, 8.31, 2.72], [1.92, 2.43, 6.61], [7.03, 7.59, 6.16], [7.76, 1.84, 1.84], [5.14, 2.48, 1.9], [2.78, 6.03, 9.94], [3.9, 0.07, 10.09], [8.0, 1.89, 8.11], [10.5, 10.83, 6.26], [8.17, 3.25, 10.29], [10.4, 1.69, 10.96], [0.63, 7.88, 5.39], [10.96, 6.25, 3.44], [5.45, 8.74, 2.66], [8.27, 9.96, 4.93]], "Si": [[7.43, 1.63, 6.66], [6.49, 6.53, 10.96], [10.19, 10.15, 7.74], [4.26, 5.59, 1.58], [6.47, 6.79, 4.91], [2.25, 9.61, 2.52], [9.4, 0.03, 5.17], [4.1, 10.03, 11.09], [0.94, 7.18, 3.99], [2.6, 3.25, 7.8], [8.78, 9.84, 3.3], [8.62, 4.7, 9.62], [7.53, 1.85, 9.66], [4.32, 1.63, 9.81], [9.2, 5.07, 6.8], [1.22, 1.26, 2.75], [6.47, 2.15, 2.76], [9.85, 0.3, 10.39], [4.7, 8.84, 4.06], [6.44, 9.14, 1.47], [4.72, 8.05, 8.88], [3.65, 2.77, 1.34], [0.15, 4.7, 8.43], [7.01, 4.0, 5.11], [2.63, 2.0, 5.23]], "Zr": [[9.52, 2.6, 1.33], [9.21, 6.3, 2.54], [10.84, 8.64, 1.03], [3.78, 5.23, 4.79], [6.91, 9.44, 6.8]]}}, "density": {"method": "The volume that VASP's r²SCAN+rVV10 gave after the learned potential's quench.", "known_error": "It was 4% from the measured density (root mean square) in 45 oxide glasses and dense films.", "g_per_cm3": 2.74}, "thermal_conductivity": {"method": "Calculated by the harmonic theory of Allen and Feldman, in r²SCAN+rVV10 without spin, by our plane-wave PAW DFT code. That relaxed the cell's atoms again at its volume, to 0.003 eV/Å, and found its force constants by perturbation theory, at 500 eV and Γ. They were interpolated to 4×4×4 wavevectors, with the long-ranged forces of the Born charges. A mode's diffusivity sums its couplings to the others by the heat flux, and we gave that sum's delta function a Gaussian's standard deviation of 1.4 meV, which is four spacings of the lower half of the modes. The modes have Bose–Einstein statistics, and the structure is frozen at every temperature. Anharmonicity, the long free paths of sound waves, any electrons' heat and a film's interfaces are left out.", "known_error": "It usually reads low, and it failed its check on films. For about 55 bulk oxide glasses at room temperature, it gave a median 0.8 of the measured value, and 0.65 to 1.1 for eight in ten. About a quarter of those were measured as diffusivities, which we multiplied by our own heat capacities. For 19 oxide and nitride films the median was 0.8 too, but that range was 0.5 to 1.6, and it predicted the changes between one laboratory's films no better than assuming none. In–Zn and In–Ga–Zn oxides read 0.45 to 0.75, and no oxide of Hf or Zr could be checked. Other temperatures are nearly unchecked, and the cold values can be much lower still, as Si₃N₄'s was at 100 K.", "at_300_k_w_per_m_k": 0.804, "along_x_y_and_z_at_300_k_w_per_m_k": [0.787, 0.871, 0.755], "by_temperature_w_per_m_k": {"100 K": 0.413, "150 K": 0.566, "200 K": 0.67, "250 K": 0.747, "300 K": 0.804, "400 K": 0.885, "500 K": 0.937, "600 K": 0.971}}, "dielectric_response": {"method": "Perturbation theory in r²SCAN+rVV10 by our DFT code, on a shifted 2×2×2 mesh, with the ions' part from the harmonic modes at Γ. One soft mode can dominate that part in a cell.", "known_error": "These weren't themselves checked against measurements. In 356 oxide cells both constants were a median 2% above those of a method in VASP, whose static constant erred by about 25% against measured oxides. That one was 1.6 to 1.8 times too high for five of nine films with much La or Zr, and only 0.4 to 0.6 of the four highest measured constants, those of Nb₂O₅, SrTa₂O₆, LaLuO₃ and a bismuth borate.", "electronic_dielectric_constant": 2.5, "static_dielectric_constant": 5.32, "mean_born_charges_e": {"Al": 2.64, "O": -1.75, "Si": 3.32, "Zr": 4.41}}, "run_times": ["r²SCAN+rVV10 relaxation, perturbation theory with a field and Allen–Feldman sums in our DFT code (100 atoms): 448 s on 16 vCPUs (AMD EPYC)."]}